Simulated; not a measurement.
{"formula": "Ag2CuNpO6", "space_group": "C2/m", "property": "relaxed structure and formation energy", "method": {"name": "r²SCAN", "program": "dft", "known_error": "On compounds of Pa to Cm in our tests, with or without rVV10, it missed over 50 measured formation enthalpies by 0.07 to 0.08 eV per atom and 147 volumes by 2.2% on average."}, "notes": ["A learned potential took the relaxation's first steps, and DFT finished it. No distortion of lower symmetry was looked for, except any that an order of spins or orbitals brings, so the crystal may be unstable against one.", "The values with spin–orbit coupling rest on a further run, with no atom moved. All the others leave it out. With Pa to Cm we haven't tested the coupling's effect on the formation energy against measurement, and it can differ much between functionals and between programs.", "The hull is built from a list of measured and predicted phases of these elements, in the same method. Most of those were relaxed by a learned potential and then loosely by DFT, which in a few left the potential's cell as it was.", "In our tests the cohesive energies of 22 transition metals missed by 0.4 eV per atom on average, and a compound carries its elements' errors in proportion.", "In our tests the cohesive energies of Th to Cm missed by up to 1 eV per atom.", "A label such as O1 counts that element's sites, in the structure's order.", "The formation energy is relative to fcc Ag, fcc Cu, α-Np and O₂ molecules.", "Our list of phases has no other structure of this formula, so none was compared.", "r²SCAN binds monovalent Cu in oxides too weakly against divalent Cu and the metal, by about 0.1 eV for each Cu atom in our test against measurement. So it makes Cu₂O unstable against CuO and Cu, though the real one is stable.", "Neptunium has no stable isotope, so this crystal is radioactive."], "caution": "Some of these results are doubtful; see the notes after them.", "structure": {"cell": {"a": 10.684, "b": 5.508, "c": 4.908, "beta": 114.33}, "sites": [["Ag", "4i", 0.2313, 0, 0.689], ["Cu", "2a", 0, 0, 0], ["Np", "2d", 0, 0.5, 0.5], ["O", "4i", 0.327, 0, 0.1866], ["O", "8j", 0.0736, 0.2302, 0.2933]], "relaxed_in": "r²SCAN", "before_relaxation": {"source": "a calculated one from the Alexandria database", "space_group": "C2/m", "cell": {"a": 11.053, "b": 5.561, "c": 4.961, "beta": 114.86}, "sites": [["Ag", "4i", 0.2341, 0, 0.6826], ["Cu", "2a", 0, 0, 0], ["Np", "2d", 0, 0.5, 0.5], ["O", "4i", 0.3301, 0, 0.1785], ["O", "8j", 0.0737, 0.2318, 0.2991]]}}, "values": {"formation_energy_eV_per_atom": -1.363, "energy_above_hull_meV_per_atom": 66, "cohesive_energy_eV_per_atom": 4.47, "band_gap_eV": 0.0, "states_at_fermi_level_per_eV_per_atom": 0.21, "unenhanced_sommerfeld_coefficient_mJ_per_K2_per_mol_of_atoms": 0.49, "density_g_per_cm3": 7.73, "volume_Å3_per_atom": 13.16, "magnetic_order": "none", "formation_energy_with_spin_orbit_eV_per_atom": -1.399, "band_gap_with_spin_orbit_eV": 0.0, "states_at_fermi_level_with_spin_orbit_per_eV_per_atom": 0.27, "dimensions_of_bonding": 3, "is_polar": false, "nearest_neighbours_Å": {"Cu–O": 1.83, "Np–O": 1.85, "Ag–O": 2.23}, "neighbours": {"Ag": "7 O (5 at 2.23 to 2.53 and 2 at 2.94 Å) [1 more O at 3.03 Å]", "Cu": "4 O at 1.83 Å [CuO₄ square]", "Np": "6 O (2 at 1.85 and 4 at 2.12 Å, the nearest two 180° apart) [NpO₆ octahedron, uneven bonds]", "O1": "1 Np at 1.85 Å and 3 Ag (1 at 2.23 and 2 at 2.94 Å)", "O2": "1 Cu at 1.83 Å, 1 Np at 2.12 Å and 2 Ag at 2.35 and 2.53 Å"}, "shortest_distances_of_other_pairs_Å": {"Ag–Cu": 3.26, "Ag–Np": 3.36, "Ag–Ag": 3.43, "Cu–Np": 3.69}, "lowest_mixture_of_other_formulas": [{"formula": "AgCuO2", "space_group": "P6_3/mmc", "share_of_atoms": 0.4, "formation_energy_eV_per_atom": -0.511}, {"formula": "Ag2NpO4", "space_group": "C2/m", "share_of_atoms": 0.35, "formation_energy_eV_per_atom": -1.798, "structure_is_from": "Alexandria"}, {"formula": "NpO3", "space_group": "I4/mcm", "share_of_atoms": 0.2, "formation_energy_eV_per_atom": -2.971, "structure_is_by_analogy": true}, {"formula": "O2", "space_group": "C2/m", "share_of_atoms": 0.05, "formation_energy_eV_per_atom": -0.028, "structure_is_from": "the Materials Project"}], "energy_above_that_mixture_meV_per_atom": 66}, "notes_on_the_results": {"notes": ["The states at the Fermi level are averaged over about 0.1 eV. Its bands overlap so little that this average may be what gives it most of them, so they and the Sommerfeld coefficient are only rough.", "Through its 7 O, Ag shares edges with 4 Ag, 1 Cu and 3 Np, and corners with 2 Ag, 2 Cu and 1 Np. Through its 4 O, Cu shares edges with 2 Ag, and corners with 4 Ag and 4 Np. Through its 6 O, Np shares edges with 6 Ag, and corners with 2 Ag and 4 Cu.", "The AgCuO₂ in the mixture lies 28 meV per atom below a measured form, which is in space group C2/m (COD 1509290).", "No lower state came from starting with parallel or opposed spins. The first, coarse run had moments, which died in the relaxation.", "It has no gap, as the valence and conduction bands overlap, by at least 0.18 eV.", "With spin–orbit coupling it has no gap, as the valence and conduction bands overlap by at least 0.17 eV. Without it there is none, as they overlap by at least 0.18 eV. The two overlaps come from different k-points, so a change in them needn't all be the coupling's.", "By the formula's charges, there are holes on its Cu, its Ag or its anions, which r²SCAN may spread too far. So the real crystal may have moments or a gap, as most other salts with such holes do in our calculations."]}, "run_times": {"relaxation_and_ground_state": ["The learned potential PET-OMat, first guess at the structure, which DFT may not use (10 atoms): 8 s on 4 vCPUs (Intel Xeon).", "r²SCAN single point, 9 runs (10 atoms): from 33 s (216 k-points, light settings) to 5.8 min (216 k-points, spin-polarised, light settings) on 4 vCPUs (Intel Xeon), summing to 21 min.", "r²SCAN single point, 14 runs: from 20 s (20 atoms, 108 k-points, spin-polarised, light settings) to 6.0 min (20 atoms, 120 k-points, spin-polarised, light settings) on 16 vCPUs, summing to 26 min.", "r²SCAN relaxation, 2 runs (10 atoms, 300 k-points, spin-polarised, 10 steps): 3.9 to 4.5 min each on 16 vCPUs (Intel Xeon).", "r²SCAN single point with band energies, 3 runs (10 atoms, 384 k-points): from 37 s (bands at 872 k-points) to 57 s (bands at 468 k-points) on 16 vCPUs (Intel Xeon), summing to 2.4 min.", "r²SCAN single point with band energies (10 atoms, 384 k-points, bands at 20 k-points): 53 s on 4 vCPUs (Intel Xeon).", "r²SCAN single point with density of states (10 atoms, 147 k-points, 1,176-point k-mesh for the density of states): 13 s on 16 vCPUs (Intel Xeon).", "r²SCAN+SOC single point with density of states (10 atoms, 147 k-points, 1,176-point k-mesh for the density of states): 2.7 min on 16 vCPUs (Intel Xeon).", "r²SCAN+SOC single point with band energies (10 atoms, 147 k-points, bands at 12 k-points): 67 s on 16 vCPUs (Intel Xeon).", "Together these used 12 vCPU-hours."]}}